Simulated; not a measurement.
{"formula": "KRh(SeO4)2", "space_group": "R-3", "property": "orbital make-up of the electronic states", "method": {"name": "r²SCAN, with Löwdin's projections of the states", "program": "our DFT code", "known_error": "In our tests on 61 crystals, our DFT code and VASP agreed within 0.05 eV on a centre and 1 point on a share nine times in ten, but another choice of orbitals often changes a share by 10 to 60% of itself, and typically moves a centre by 0.1 eV, or by 0.3 for an early metal's d and 0.7 for a metal's p."}, "notes": ["Our DFT code projects the states on free atoms' orbitals, made orthogonal by Löwdin's method, and our own script averages over energy, so counts and shares are approximate.", "A shell's centre is the mean energy of the middle 80% of its filled states, over all its element's atoms, and its marks are the means around their 10% and 90% points. Its count includes its share of the bonds, so a formally empty shell has one too.", "What a shell has below the lowest energy that is counted, as in the 2s bands of N, O and F, is left out, so its count can be short.", "Energies are from the valence-band top, and states are counted down to −12 eV, or −17 for K 3p. A shell may have gaps between its marks, so its centre is a mean and needn't be a level. Weight in a distant band can pull a mark far out, and the centre too.", "The shares of the highest filled and the lowest empty state are means over any states that are degenerate with them. Those within 0.3 eV can differ, since a flatter band nearby can outweigh that state.", "The rest of the states lies in shells that aren't named, such as most elements' outer s, or in no orbital, as between the atoms. Most metals' empty p shells aren't projected on, so their neighbours' counts and shares take in part of that weight.", "These states are calculated without spin–orbit coupling, which would split Se 4p.", "The remaining notes are on the crystal's structure and ground state.", "In our tests on compounds of Rh, Ir, Pd, Pt or Au with oxygen or a halogen, the gap in r²SCAN was typically 30 to 50% narrower than HSE06's, which may itself be too wide."], "values": {"filled_shells": {"K 3p": {"electrons_per_atom": 6.0, "centre_eV": -12.05, "lower_mark_eV": -12.1, "upper_mark_eV": -12.0}, "Rh 4d": {"electrons_per_atom": 7.2, "centre_eV": -2.04, "lower_mark_eV": -6.4, "upper_mark_eV": -0.1}, "Se 4p": {"electrons_per_atom": 1.4, "centre_eV": -6.69, "lower_mark_eV": -7.9, "upper_mark_eV": -3.5}, "O 2p": {"electrons_per_atom": 4.8, "centre_eV": -3.72, "lower_mark_eV": -7.6, "upper_mark_eV": -1.6}}, "shares_within_0.3_eV_of_the_valence_band_top_percent": {"Rh 4d": 62, "O 2p": 36, "Se 4p": 1, "the rest": 2}, "shares_within_0.3_eV_of_the_conduction_band_bottom_percent": {"Rh 4d": 52, "O 2p": 30, "Se 4p": 3, "the rest": 14}, "shares_of_the_highest_filled_state_percent": {"Rh 4d": 60, "O 2p": 38, "Se 4p": 1, "the rest": 2}, "shares_of_the_lowest_empty_state_percent": {"Rh 4d": 50, "O 2p": 30, "Se 4p": 3, "the rest": 18}}, "structure": {"cell": {"a": 4.885, "c": 24.962}, "sites": [["K", "3a", 0, 0, 0], ["Rh", "3b", 0, 0, 0.5], ["Se", "6c", 0, 0, 0.2361], ["O", "6c", 0, 0, 0.301], ["O", "18f", -0.0025, 0.3432, 0.1177]], "relaxed_in": "r²SCAN", "starting_structure": "a calculated one from the Alexandria database"}, "ground_state": {"method": "r²SCAN", "program": "our DFT code", "energy_above_hull_meV_per_atom": 10, "magnetic_order": "none"}, "notes_on_the_results": {"notes": ["The highest energy at which K 3p holds most of the states is −11.95 eV, and the next band begins 0.50 eV above that."]}, "run_times": {"this_property": ["Our DFT code, r²SCAN single point with density of states (12 atoms, 6×6×6 k-mesh, 13×13×13 k-mesh for the density of states): 33 s on 16 vCPUs (Intel Xeon)."]}}